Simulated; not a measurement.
{"formula": "Pd6CuGa", "space_group": "P4/mmm", "property": "optical response and colour of a metal", "method": {"name": "r²SCAN", "program": "dft", "known_error": "In our tests on 21 metals, its reflectance near 633 nm missed the measured one by 4 percentage points in the median, but by 19 to 28 in copper, TiN and AuAl₂, and in an earlier test by 38 in VN."}, "notes": ["The spectrum is that of independent particles, without local fields or spin–orbit coupling. The free electrons' damping isn't calculated, but taken as 0.1 eV. The transitions between bands are smeared by 0.1 eV, and their lifetimes, which would smooth peaks and dips, are left out.", "A reflectance is a flat surface's at normal incidence, and the colour is that of its mirror reflection in daylight. They and ε are means over polarisations. The film is free-standing and has that mean ε, and the sunlight is AM1.5G. The sphere is far smaller than the wavelength, and a value for a range is a mean over photon energy.", "The lowest plasmon is taken as the first energy at which ε₁ rises through zero with an ε₂ under 2, or under 5 if that zero is sharp."], "structure": {"cell": {"a": 5.46, "c": 3.863}, "sites": [["Pd", "2e", 0, 0.5, 0.5], ["Pd", "4j", 0.2505, 0.2505, 0], ["Cu", "1b", 0, 0, 0.5], ["Ga", "1d", 0.5, 0.5, 0.5]], "relaxed_in": "r²SCAN", "starting_structure": "a calculated one from the Alexandria database"}, "values": {"unscreened_plasma_energy_of_free_electrons_eV": 5.52, "polarisation_of_plasmon_and_onset": "none, as they are those of the mean ε", "lowest_plasmon_eV": null, "interband_onset_eV": null, "reflectance_percent": {"450 nm": 57, "550 nm": 65, "633 nm": 67, "650 nm": 67}, "permittivity_at_633_nm": {"ε1": -12, "ε2": 20}, "interband_ε2": {"0.5 eV": 103, "0.75 eV": 65, "1 eV": 28, "1.25 eV": 24, "1.5 eV": 23, "2 eV": 19, "3 eV": 9.8, "5 eV": 6.4}, "plasmonic_quality_−ε1/ε2_at_633_nm": 0.61, "colour_CIELAB": {"L*": 85, "a*": 0, "b*": 7, "C*": 7}, "sunlight_absorbed_by_an_opaque_piece_percent": 30, "daylight_through_a_10_nm_film_percent": 26, "width_of_hyperbolic_range_eV": 0.0, "absorption_of_a_small_sphere_in_water_um2_per_um3": {"400 to 700 nm": 19, "700 to 1350 nm": 4.3}, "mean_interband_ε2_from_800_to_2500_nm": 44}, "ground_state": {"method": "r²SCAN", "program": "dft", "energy_above_hull_meV_per_atom": 49, "magnetic_order": "none"}, "notes_on_the_results": {"notes": ["The mean ε₁ first rises through zero at 7.41 eV, but with an ε₂ of 3.0 that is too damped to count as a plasmon. With such a loss a zero counts only if its width is under a fifth of its energy, and this one's width is more than that energy. The mean ε has no plasmon up to 24 eV.", "The mean ε₂ of the transitions between bands is already over 1 at 0.3 eV, the lowest energy that is looked at, so no onset is given.", "The absorption of a small sphere of it in water has no strong, clear peak between 0.5 and 5 eV, but rises to 79 μm² per μm³ by 5 eV. The sphere's plasmon needs ε₁ near −3.5 and a small ε₂.", "From 7.47 eV to 7.78 eV, ε₁ is negative for one polarisation and positive for another, and that is the widest of several such stretches. But to count as hyperbolic it has to be larger in size than ε₂ in both, and no such range is 0.05 eV wide. Within that stretch it comes nearest at 7.64 eV, where ε is 0.06 + 3.0i across c and −0.05 + 3.0i along c."]}, "run_times": {"this_property": ["r²SCAN single point with independent-particle optics (8 atoms, 504 k-points, 252-point k-mesh for the optics, 138 bands, k·p interpolation between the k-points): 95 s on 4 vCPUs (AMD EPYC)."]}}